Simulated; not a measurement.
{"formula": "HfZrO4", "space_group": "I4_1md", "property": "shifts of the vibrations at Γ with pressure", "method": {"name": "harmonic modes at Γ, from force constants by perturbation theory in r²SCAN, in cells with 2% less and more volume, with the shape and atoms relaxed", "program": "The DFT code, with our own scripts for the modes and their slopes", "known_error": "In our tests on 14 insulators without moments, half of 62 measured slopes, all under 10 cm⁻¹ per GPa, were met within 0.4, and nine in ten within 1.1."}, "notes": ["A Grüneisen parameter is −d ln ν/d ln V, and a slope is that times the frequency over the bulk modulus, both at zero pressure and 0 K.", "In our tests, two codes' Grüneisen parameters differed by up to 0.15 for lines above 170 cm⁻¹, and mostly by up to 0.4 for those from 90 to 150, and none under 90 was compared. For a line near 90 cm⁻¹ that pressure softens fast, they were −5.9 and −4.4.", "Polar modes are taken at their transverse frequencies.", "The values leave out spin–orbit coupling.", "The remaining notes are on the crystal's structure and ground state.", "The gap in r²SCAN is typically 20 to 30% too narrow, by our tests."], "values": {"highest_mode_slope_cm-1_per_GPa": 5.4, "highest_mode_gruneisen_parameter": 1.47, "least_gruneisen_parameter_of_modes_from_50_cm-1": -8.2, "modes": [{"frequency_cm-1": 73, "symmetry": "E", "allowed_in": "Raman and infrared", "gruneisen_parameter": -6.2, "slope_cm-1_per_GPa": -2.1, "kinetic_energy_and_motion": "Hf 44%, Zr 38%, O 18%"}, {"frequency_cm-1": 106, "symmetry": "B1", "allowed_in": "Raman", "gruneisen_parameter": 0.9, "slope_cm-1_per_GPa": 0.4, "kinetic_energy_and_motion": "Hf 67%, Zr 30%"}, {"frequency_cm-1": 123, "symmetry": "B2", "allowed_in": "Raman", "gruneisen_parameter": -8.2, "slope_cm-1_per_GPa": -4.7, "kinetic_energy_and_motion": "O 100%"}, {"frequency_cm-1": 177, "symmetry": "E", "allowed_in": "Raman and infrared", "gruneisen_parameter": 1.95, "slope_cm-1_per_GPa": 1.6, "kinetic_energy_and_motion": "Hf 67%, Zr 25%"}, {"frequency_cm-1": 210, "symmetry": "E", "allowed_in": "Raman and infrared", "gruneisen_parameter": -0.53, "slope_cm-1_per_GPa": -0.5, "kinetic_energy_and_motion": "O 78%, Zr 16%"}, {"frequency_cm-1": 216, "symmetry": "E", "allowed_in": "Raman and infrared", "gruneisen_parameter": 0.5, "slope_cm-1_per_GPa": 0.5, "kinetic_energy_and_motion": "O 79%"}, {"frequency_cm-1": 239, "symmetry": "A2", "allowed_in": "neither Raman nor infrared", "gruneisen_parameter": -1.42, "slope_cm-1_per_GPa": -1.6, "kinetic_energy_and_motion": "O 100%"}, {"frequency_cm-1": 239, "symmetry": "B2", "allowed_in": "Raman", "gruneisen_parameter": -1.41, "slope_cm-1_per_GPa": -1.6, "kinetic_energy_and_motion": "O 100%"}, {"frequency_cm-1": 264, "symmetry": "A1", "allowed_in": "Raman and infrared", "gruneisen_parameter": 3.25, "slope_cm-1_per_GPa": 4.0, "kinetic_energy_and_motion": "O 73%, Hf 27%; stretches Hf–O"}, {"frequency_cm-1": 268, "symmetry": "E", "allowed_in": "Raman and infrared", "gruneisen_parameter": 1.97, "slope_cm-1_per_GPa": 2.5, "kinetic_energy_and_motion": "Zr 79%, Hf 15%"}, {"frequency_cm-1": 306, "symmetry": "B1", "allowed_in": "Raman", "gruneisen_parameter": 0.74, "slope_cm-1_per_GPa": 1.0, "kinetic_energy_and_motion": "Zr 66%, Hf 32%"}, {"frequency_cm-1": 311, "symmetry": "A1", "allowed_in": "Raman and infrared", "gruneisen_parameter": 1.24, "slope_cm-1_per_GPa": 1.8, "kinetic_energy_and_motion": "Zr 72%, Hf 19%"}, {"frequency_cm-1": 391, "symmetry": "A2", "allowed_in": "neither Raman nor infrared", "gruneisen_parameter": 0.0, "slope_cm-1_per_GPa": 0.0, "kinetic_energy_and_motion": "O 100%"}, {"frequency_cm-1": 412, "symmetry": "B1", "allowed_in": "Raman", "gruneisen_parameter": 2.16, "slope_cm-1_per_GPa": 4.1, "kinetic_energy_and_motion": "O 96%; stretches Zr–O and Hf–O"}, {"frequency_cm-1": 445, "symmetry": "E", "allowed_in": "Raman and infrared", "gruneisen_parameter": 1.95, "slope_cm-1_per_GPa": 4.0, "kinetic_energy_and_motion": "O 96%; stretches Zr–O"}, {"frequency_cm-1": 455, "symmetry": "E", "allowed_in": "Raman and infrared", "gruneisen_parameter": 1.52, "slope_cm-1_per_GPa": 3.2, "kinetic_energy_and_motion": "O 99%; stretches Hf–O"}, {"frequency_cm-1": 464, "symmetry": "E", "allowed_in": "Raman and infrared", "gruneisen_parameter": 1.93, "slope_cm-1_per_GPa": 4.1, "kinetic_energy_and_motion": "O 99%; stretches Zr–O"}, {"frequency_cm-1": 490, "symmetry": "A1", "allowed_in": "Raman and infrared", "gruneisen_parameter": 1.78, "slope_cm-1_per_GPa": 4.0, "kinetic_energy_and_motion": "O 100%; stretches Zr–O and Hf–O"}, {"frequency_cm-1": 492, "symmetry": "B1", "allowed_in": "Raman", "gruneisen_parameter": 1.79, "slope_cm-1_per_GPa": 4.1, "kinetic_energy_and_motion": "O 100%; stretches Hf–O and Zr–O"}, {"frequency_cm-1": 493, "symmetry": "E", "allowed_in": "Raman and infrared", "gruneisen_parameter": 2.38, "slope_cm-1_per_GPa": 5.4, "kinetic_energy_and_motion": "O 99%; stretches Hf–O"}, {"frequency_cm-1": 614, "symmetry": "A1", "allowed_in": "Raman and infrared", "gruneisen_parameter": 1.99, "slope_cm-1_per_GPa": 5.7, "kinetic_energy_and_motion": "O 100%; stretches Hf–O and Zr–O"}, {"frequency_cm-1": 693, "symmetry": "B1", "allowed_in": "Raman", "gruneisen_parameter": 1.52, "slope_cm-1_per_GPa": 4.9, "kinetic_energy_and_motion": "O 100%; stretches Zr–O and Hf–O"}, {"frequency_cm-1": 693, "symmetry": "A1", "allowed_in": "Raman and infrared", "gruneisen_parameter": 1.53, "slope_cm-1_per_GPa": 4.9, "kinetic_energy_and_motion": "O 100%; stretches Hf–O and Zr–O"}, {"frequency_cm-1": 790, "symmetry": "B1", "allowed_in": "Raman", "gruneisen_parameter": 1.47, "slope_cm-1_per_GPa": 5.4, "kinetic_energy_and_motion": "O 100%; stretches Hf–O and Zr–O"}], "bulk_modulus_GPa": 216, "percent_change_of_axes_for_1_percent_of_volume": {"a": 0.4, "c": 0.2}}, "structure": {"cell": {"a": 6.863, "c": 6.478}, "sites": [["Hf", "4a", 0, 0, 0], ["Zr", "4a", 0, 0, 0.5], ["O", "8b", 0, 0.1942, 0.7518], ["O", "8b", 0, 0.195, 0.2479]], "relaxed_in": "r²SCAN", "starting_structure": "a calculated one from the Alexandria database"}, "ground_state": {"method": "r²SCAN", "program": "dft", "energy_above_hull_meV_per_atom": 52, "magnetic_order": "none"}, "notes_on_the_results": {"notes": ["A separate calculation of its harmonic spectrum, by frozen waves, found no imaginary mode at its own wavevectors.", "The remaining notes are on the crystal's structure and ground state.", "Another structure of this formula, one from the Materials Project in space group I4_1md too but with its atoms arranged differently, lies 14 meV per atom below the crystal."]}, "run_times": {"this_property": ["r²SCAN relaxation in a fixed cell, 5 runs (12 atoms, 256 k-points): from 8 s (1 step) to 18 s (4 steps) on 16 vCPUs (AMD EPYC), summing to 67 s.", "r²SCAN DFPT Γ-point phonons with their ground state, 3 runs (12 atoms, 4×4×4 k-mesh): 18 to 21 s each on 16 vCPUs, summing to 59 s.", "Together these used 34 vCPU-minutes."]}}